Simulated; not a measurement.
{"formula": "Cu2ZnTiS4", "space_group": "I-42m", "property": "Raman spectrum", "method": {"name": "harmonic modes at Γ, from force constants, Born charges and Raman tensors by perturbation theory in r²SCAN, with Placzek's formula for a powder's areas at 532 nm and 300 K, off resonance", "program": "The DFT code, with our own scripts for the modes, their symmetries and their areas", "known_error": "In our tests on 40 insulators, half of 110 measured Raman lines were met within 1.4%, and nine in ten within 7%; the line of largest area was the one that is measured strongest in 8 of 10 crystals (whose spectra we took from memory), and no efficiency was set against a measured one."}, "notes": ["Strongest means of largest area. Widths aren't calculated, and a narrow line may stand taller.", "Only a few kinds of bond are examined in naming a mode's motion, so it may also stretch others.", "Copper's filled 3d levels lie too high in r²SCAN, which often makes the gap far too narrow, so the electrons' response may be several times too large.", "Stability away from Γ wasn't calculated.", "The remaining notes are on the crystal's structure and ground state.", "r²SCAN puts Cu's and Ag's filled d levels too high, so such a compound's gap is typically 0.6 to 1.1 eV too narrow, and can close."], "caution": "Some of these results are doubtful; see the notes after them.", "values": {"lines_allowed_by_symmetry": 14, "strongest_line_cm-1": 363, "strongest_line_percent_of_area": 53, "strongest_line_efficiency_1e-9_per_cm_per_sr": 9900, "total_efficiency_1e-9_per_cm_per_sr": 19000, "lines": [{"frequency_cm-1": 75, "symmetry": "B1", "area_percent_of_strongest": 1, "kinetic_energy_and_motion": "Cu 88%"}, {"frequency_cm-1": 82, "symmetry": "E", "area_percent_of_strongest": 6, "kinetic_energy_and_motion": "Cu 41%, Zn 33%, S 19%"}, {"frequency_cm-1": 100, "symmetry": "E", "area_percent_of_strongest": 6, "kinetic_energy_and_motion": "Cu 61%, S 20%"}, {"frequency_cm-1": 108, "symmetry": "B2", "area_percent_of_strongest": "<1", "kinetic_energy_and_motion": "Zn 49%, Ti 29%, S 22%"}, {"frequency_cm-1": 162, "symmetry": "B2", "area_percent_of_strongest": "<1", "kinetic_energy_and_motion": "Cu 63%; stretches Cu–S"}, {"frequency_cm-1": 176, "symmetry": "E", "area_percent_of_strongest": "<1", "kinetic_energy_and_motion": "Cu 37%, Zn 29%, S 17%"}, {"frequency_cm-1": 255, "symmetry": "E", "area_percent_of_strongest": 40, "kinetic_energy_and_motion": "S 74%, Cu 22%; stretches Cu–S"}, {"frequency_cm-1": 273, "symmetry": "B2", "area_percent_of_strongest": "<1", "kinetic_energy_and_motion": "S 74%, Zn 20%"}, {"frequency_cm-1": 287, "symmetry": "E", "area_percent_of_strongest": "<1", "kinetic_energy_and_motion": "S 82%"}, {"frequency_cm-1": 297, "symmetry": "A1", "area_percent_of_strongest": 6, "kinetic_energy_and_motion": "S 100%"}, {"frequency_cm-1": 297, "symmetry": "B1", "area_percent_of_strongest": 18, "kinetic_energy_and_motion": "S 88%; stretches Cu–S"}, {"frequency_cm-1": 363, "symmetry": "A1", "area_percent_of_strongest": 100, "kinetic_energy_and_motion": "S 100%; stretches Ti–S"}, {"frequency_cm-1": 400, "symmetry": "E", "area_percent_of_strongest": 6, "kinetic_energy_and_motion": "S 53%, Ti 47%; stretches Ti–S"}, {"frequency_cm-1": 411, "symmetry": "B2", "area_percent_of_strongest": 1, "kinetic_energy_and_motion": "S 56%, Ti 44%; stretches Ti–S"}], "optical_modes_by_where_symmetry_allows_them": {"Raman": "2A1 + 2B1", "Raman and infrared": "4B2 + 6E", "neither Raman nor infrared": "A2"}, "mean_electronic_permittivity": 9.91}, "structure": {"cell": {"a": 5.353, "c": 10.512}, "sites": [["Cu", "4d", 0, 0.5, 0.25], ["Zn", "2a", 0, 0, 0], ["Ti", "2b", 0, 0, 0.5], ["S", "8i", 0.2464, 0.2464, 0.3727]], "relaxed_in": "r²SCAN", "starting_structure": "a calculated one from the Alexandria database"}, "ground_state": {"method": "r²SCAN", "program": "dft", "energy_above_hull_meV_per_atom": 37, "magnetic_order": "none"}, "notes_on_the_results": {"notes": ["In the vibration at 363 cm⁻¹, with the largest move of an atom taken as 0.1 Å, the first-order changes of length include +0.04 Å for Cu–S (2.29 Å long), −0.10 Å for Ti–S (2.30 Å long) and +0.03 Å for Zn–S (2.34 Å long).", "With a least direct gap of only 0.99 eV in r²SCAN, the Raman strengths are rough, and in our test a gap of 1.2 eV gave ZnO the wrong strongest line. They grow fast as a gap narrows, so any error in the gap shows in them, and a laser of 2.33 eV that is near the real gap, or above it, gives other strengths, by resonance.", "Polar modes are given at their transverse frequencies, with only the Raman area that is scattered within about 15 cm⁻¹ of those. Their longitudinal and oblique waves scatter at other frequencies, up to 440 cm⁻¹, and are left out of the lines, the total and the shares."]}, "run_times": {"this_property": ["r²SCAN DFPT Γ-point phonons, permittivity and Born charges with their ground state (8 atoms, 147 k-points, further k-points of its own for the field's response): 23 s on 16 vCPUs (AMD EPYC).", "r²SCAN DFPT Raman tensors and χ⁽²⁾ with their ground state (8 atoms, 5×5×5 k-mesh, 7×7×7 k-mesh for the density and further k-points of its own for the field's response): 64 s on 16 vCPUs (AMD EPYC).", "Together these used 23 vCPU-minutes."]}}